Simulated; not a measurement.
{"formula": "CoPd", "space_group": "Cmcm", "property": "dilute substitutional solute", "of": {"solute": "Zr"}, "method": {"name": "r²SCAN supercell, relaxed in a fixed cell and corrected for its strain", "program": "dft", "known_error": "In pure non-magnetic metals, plain r²SCAN missed 22 measured heats of solution by 0.13 eV on average and up to 0.5, 32 changes of volume by 0.6 Å³ and up to 3.8, with transition metals' the worst, and 18 bindings with a vacancy by 0.07 eV and up to 0.2, and all three heats at saturation were 0.3 to 0.7 eV too high; no compound was checked; no magnet was checked in this functional."}, "notes": ["One atom of Zr took the place of one of Co or Pd in a ferromagnetic supercell of 64 atoms that repeats every 9.7 Å, and the atoms were relaxed in the fixed cell. Each of two unlike sites was calculated.", "The remaining notes are on the crystal's structure and ground state.", "r²SCAN puts the magnetic metals Cr, Fe and Co too low in energy beside many of their compounds, so one that has been made can seem unstable, most of all where that element is among its competing phases.", "r²SCAN can give a metal moments that are too large, or that the real one lacks, and can choose the wrong order."], "structure": {"cell": {"a": 2.652, "b": 9.784, "c": 4.045}, "sites": [["Co", "4c", 0, 0.0635, 0.25], ["Pd", "4c", 0, 0.3282, 0.25]], "relaxed_in": "r²SCAN", "starting_structure": "a calculated one from the Alexandria database"}, "values": {"replaces": "Co", "heat_of_solution_from_its_element_eV": -1.43, "chemical_potential_of_the_replaced_atom_for_that_heat_from_its_element_eV": 0.0, "heat_of_solution_at_saturation_eV": 2.23, "change_of_volume_Å3_per_solute_atom": 10.5, "solute_moment_μB": -0.2}, "ground_state": {"method": "r²SCAN", "program": "dft", "energy_above_hull_meV_per_atom": 50, "magnetic_order": "ferromagnetic"}, "notes_on_the_results": {"notes": ["Its heat of solution on Co is −1.43 eV, counted from ω-Zr (space group P6/mmm, lower in r²SCAN than its usual form), so dissolving it gives off heat. By these energies the host lies above a mixture of other phases, and so can't grow in equilibrium. The conditions that those would set stand in for its growth, with a chemical potential, counted from the element at 0 K, of 0.00 eV for Co. The heat would be −1.15 eV on Pd. At saturation the heat on Co is 2.23 eV, with chemical potentials, counted from the elements at 0 K, of −3.66 eV for Zr and 0.00 eV for Co, in equilibrium with elemental Co, solid CoPd₂ from Alexandria and solid ZrPd₈ (structure by analogy). That heat depends on how stable solid CoPd₂ and solid ZrPd₈ really are, for which only a predicted structure was used. The higher the heat at saturation, the less dissolves. The host lies 50 meV per atom above its competing phases of other formulas, and is taken as level with them for the chemical potentials, which is a convention: setting them by the host and some of those phases could move a heat by many times that much.", "With the Zr on Co, relaxing moves the nearest atoms: 4 Co by 0.18 Å outwards on average; 7 Pd by 0.06 Å outwards on average. The Zr ends 0.05 Å off the site, and as nearest neighbours has 4 Co at 2.56 to 2.84 Å and 7 Pd at 2.67 to 2.74 Å. By the cell's stress and the host's bulk modulus, each atom of Zr would swell the crystal by 10.5 Å³, or 80% of a mean atom's volume. For the fixed cell's strain, 0.05 eV has been taken off its energy there. For a large misfit, larger cells changed the heats by up to 0.2 eV in our three tests, and may change them by more. The solute is set against the supercell relaxed without it, which lies 0.06 eV under the undistorted crystal. The Zr has a moment of 0.22 μB, against the host's. It changes the crystal's net moment by −4.46 μB.", "On Pd the Zr would change the volume by +5.4 Å³, has a moment of 0.31 μB against the host's, and has 7 Co at 2.63 to 2.73 Å and 6 Pd at 2.66 to 2.81 Å.", "No site between the atoms was calculated. Each cell was relaxed again after the Zr had been pushed 0.3 Å off its place, so that no symmetry could hold it. That gained no more than 0.02 eV. A lower form may still have been missed. Zero-point motion and the entropy of vibrations are left out."]}, "run_times": {"this_property": ["Choice of a supercell: 3 s on 16 vCPUs (AMD EPYC).", "r²SCAN single point (4 atoms, 2,880 k-points, spin-polarised): 48 s on 16 vCPUs (AMD EPYC).", "r²SCAN single point, 10 runs (spin-polarised): from 46 s (4 atoms, 2,880 k-points) to 11 min (64 atoms, 180 k-points) on 16 vCPUs (AMD EPYC), summing to 49 min.", "r²SCAN relaxation in a fixed cell, 6 runs (64 atoms, 3×3×3 k-mesh, spin-polarised): from 2.6 min to 7.7 min (both of those: 5 steps) on 16 vCPUs (AMD EPYC), summing to 31 min.", "Together these used 21 vCPU-hours.", "Its runs, timed or not, include those on the perfect crystal, but not any shared ones behind its elements' energies and its competing phases."]}}